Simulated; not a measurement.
{"formula": "LaYMg6", "space_group": "R-3m", "property": "orbital make-up of the electronic states", "method": {"name": "r²SCAN, with Löwdin's projections of the states", "program": "our DFT code", "known_error": "In our tests on 61 crystals, our DFT code and VASP agreed within 0.05 eV on a centre and 1 point on a share nine times in ten, but another choice of orbitals often changes a share by 10 to 60% of itself, and typically moves a centre by 0.1 eV, or by 0.3 for an early metal's d and 0.7 for a metal's p."}, "notes": ["Our DFT code projects the states on free atoms' orbitals, made orthogonal by Löwdin's method, and our own script averages over energy, so counts and shares are approximate.", "A shell's centre is the mean energy of the middle 80% of its filled states, over all its element's atoms, and its marks are the means around their 10% and 90% points. Its count includes its share of the bonds, so a formally empty shell has one too.", "Energies are from the Fermi level, and states are counted down to −12 eV, or −17 for La 5d and Y 4d. A shell may have gaps between its marks, so its centre is a mean and needn't be a level. Weight in a distant band can pull a mark far out, and the centre too.", "Densities of states are of both spins, and are converged to about 5%, except beside narrow peaks and in dips. Those at the Fermi level are averaged over about 0.1 eV, so beside a steep edge they take in its tail.", "The d shells of La and Y are wide enough to take in part of the neighbours' states, so their weight in the filled states and at the Fermi level can be too high.", "The f shell of La is empty in the free atom, so its count is mixed in from other states, and its weight in the filled states and at the Fermi level depends much on the projection."], "caution": "Some of these results are doubtful; see the notes after them.", "values": {"filled_shells": {"La 5d": {"electrons_per_atom": 3.6, "centre_eV": -1.49, "lower_mark_eV": -3.1, "upper_mark_eV": -0.4}, "La 4f": {"electrons_per_atom": 0.1, "centre_eV": -0.78, "lower_mark_eV": -1.9, "upper_mark_eV": -0.1}, "Y 4d": {"electrons_per_atom": 3.1, "centre_eV": -1.37, "lower_mark_eV": -3.0, "upper_mark_eV": -0.4}}, "states_at_the_fermi_level_per_eV_per_atom": 0.47, "mean_states_per_eV_per_atom_in_ranges_from_the_fermi_level": {"−1.5 to 0 eV": 0.59, "−0.3 to 0 eV": 0.39, "0 to 0.3 eV": 0.53, "0 to 1.5 eV": 0.59}, "shares_at_the_fermi_level_percent": {"La 5d": 31, "Y 4d": 26, "La 4f": 3, "the rest": 40}, "states_at_the_fermi_level_per_eV_per_atom_of_its_element": {"La 5d": 1.15, "La 4f": 0.11, "Y 4d": 0.98}}, "structure": {"cell": {"a": 5.229, "c": 25.738}, "sites": [["La", "3a", 0, 0, 0], ["Y", "3b", 0, 0, 0.5], ["Mg", "6c", 0, 0, 0.1268], ["Mg", "6c", 0, 0, 0.2487], ["Mg", "6c", 0, 0, 0.3775]], "relaxed_in": "r²SCAN", "starting_structure": "a calculated one from the Materials Project"}, "ground_state": {"method": "r²SCAN", "program": "our DFT code", "energy_above_hull_meV_per_atom": 4, "magnetic_order": "none"}, "notes_on_the_results": {"notes": ["Within 1.5 eV of the Fermi level the density of states, per eV and atom and averaged over about 0.1 eV, is highest (1.09) at −0.85 eV. It stays above half of that from −1.18 to −0.58 eV. Within 1.5 eV of the Fermi level it is lowest (0.29) at +0.50 eV.", "The rest of the states lies in shells that aren't named, such as most elements' outer s, or in no orbital, as between the atoms. At the Fermi level it is so large that the named shells are a poor description. Most metals' empty p shells aren't projected on, so their neighbours' counts and shares take in part of that weight.", "The remaining notes are on the crystal's structure and ground state.", "Learned potentials relaxed some other structures of this formula and put them higher, and DFT didn't calculate them, so one may still be lower."]}, "run_times": {"this_property": ["Our DFT code, r²SCAN single point with density of states (8 atoms, 8×8×8 k-mesh, 15×15×15 k-mesh for the density of states): 20 s on 16 vCPUs (AMD EPYC)."]}}